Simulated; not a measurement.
{"defect": "B in place of C", "passivant": "H", "place": "3.8 Å into the 4H-SiC from interface 1, the Si face, (0001), of 4H-SiC under SiO₂", "stack": "SiO₂ on the polar faces of 4H-SiC", "series": ["H beside an impurity on one C site of 4H-SiC (at C125) in a stack of SiO₂ on the polar faces of 4H-SiC, by the impurity", "H beside B on the C site of 4H-SiC in a stack of SiO₂ on the polar faces of 4H-SiC, by its depth at interface 1, the Si face, (0001), of 4H-SiC under SiO₂"], "model": "The clean cell has 282 atoms and is 11.1 × 11.1 Å in the plane. It repeats 15 Å of 4H-SiC and 11 Å of amorphous SiO₂, with no vacuum. In the plane the 4H-SiC has r²SCAN's lattice constant (a = 3.078 Å). The film is one small, fully bonded network of about 2.2 g/cm³, which stands in for the glass. Interface 1 has 11 Si–O bonds to the film, with one C adatom on three Si. Interface 2 has eight C–Si and three C–O bonds to the film. The cell is one of 48 networks that were annealed by switching bonds under a model of springs, with eight H atoms on chosen sorts of site. The learned potential PET-MAD relaxed the lowest, and r²SCAN chose among eight for a low energy, a clean gap, a small field in the channel and a usual density. The cell was aged until 47 anneals and pushes with PET-MAD proposed nothing that r²SCAN put 0.01 eV lower. r²SCAN then relaxed its atoms and its period. A real interface has many local structures, and this is only one.", "method": "Plane-wave PAW DFT in our DFT code, with waves that fade out about a cutoff of 510 eV and end at 561, the one k-point (¼, ¼, ¼) and 0.01 eV of Gaussian smearing. The meta-GGA r²SCAN and the screened hybrid HSE06 each relaxed all the atoms, at a fixed lattice. The learned potential PET-MAD, which knows no charge, relaxed 50 starts of the bare defect and 72 with the passivant, and proposed their forms. Rough neutral single points, and then the relaxed states' orbitals, suggested which charges could be stable with the Fermi level between about -0.3 and 3.4 eV on HSE06's scale below. No charge past ±4 was tried, nor past ±2 in a cell that differs from the clean one only by an O atom or an added H. r²SCAN relaxed the likeliest forms, and any that were built by rule, with the charge +4, +3, +2, +1, 0 or −1 when bare and +4, +3, +2, +1, 0, −1 or −2 with the passivant. In each charge that the bare defect or the passivated one held, it also relaxed any new form among the lowest two that another learned potential found from those forms and 32 or more distortions. For the bare and the passivated defect that search had two rounds, whose starts and forms are counted together, repeats included. The second had more and other distortions, and handed up to twice as many forms to r²SCAN. HSE06 relaxed the lowest of them, and further starts. Each charge's lowest state was then solved again with a free spin and a search for lower electronic states. A charge counts only if it stays at the defect, and its periodic images are removed by this study's own solution of Komsa and Pasquarello's model for layered dielectrics. The single points are only of the charges that HSE06 holds. So small a cell can't show a shallow level. A layer's band edges are calculated apart, in the same functional on a k-mesh, and lined up by the potential at its inner atoms. They are the bulk material's, and lack a thin layer's confinement, though a monolayer's are those of the lone sheet. A crystal's have r²SCAN's shift from spin–orbit coupling, which nothing else has, and a glass's lie in the tails of its bands. No energy has vibrations or temperature.", "known_errors": "Against 10 measured activation energies of H₂'s reaction with dangling bonds and of the H's loss, with zero-point terms, HSE06 was 0.35 eV off on average (16% of their size). That missed our marks, but beat predicting no change between like cases. The others' mean misses were: HISS 0.36 eV (17%), r²SCAN 0.39 eV (18%). At the Si and Ge of a channel, its barriers counted from H₂ in the gas were on average 0.33 eV too low (21%), and its energies to free an H atom 0.48 eV too high (18%). Some of the measured barriers count from H₂ dissolved in the oxide, which could move that first error by 0.1 eV (6%) either way. Those are all in Si, SiGe, SiC or SiO₂, and no other material's, passivant's or step's energy was checked. r²SCAN's anharmonic X–H stretches were on average 2.6% from 12 measured ones, some of them on free surfaces. That failed our check, as it did no better between like cases than predicting no change. Against 10 measured levels of dangling bonds at Si and SiC under SiO₂, HSE06 was 0.58 eV off on average (28% of the gap). That failed our check, as it did no better between like cases than predicting no change. On Si its +1/0 levels were on average 0.31 eV too low (28%), and its 0/−1 levels 0.13 eV too high (12%). On SiC those of a C adatom over a second-layer C, which may not be the measured centre, were 2.01 eV too high (62%). On the hollow site, which was tried afterwards, its +1/0 level was 0.43 eV too low (13%), and its 0/−1 level 0.92 eV too high (28%). Against 46 measured levels of main-group defects in bulk crystals, placed in the middle of such stacks' channels, HSE06 gave a value for 43, and was 0.13 eV off on average (7% of the gap). That missed our marks, but beat predicting no change between like cases. Against 24 measured levels of transition metals placed likewise, HSE06 was 0.18 eV off on average (13% of the gap). That passed our check. Against 9 measured levels in insulators, which are less surely assigned, HSE06 gave a value for 7, and was 0.54 eV off on average (8% of the insulator's calculated gap), mostly too low. That missed our marks, but beat predicting no change between like cases. Against 36 measured valence offsets at insulators, HSE06 was 0.73 eV off on average (36% of their size), mostly too low. That missed our marks, but beat predicting no change between like cases. HSE06's isotropic hyperfine couplings were a median of 22% from 9 measured ones. That missed our marks, but beat predicting no change between like cases. This stack's HSE06 barrier for holes from 4H-SiC into amorphous SiO₂, at its (0001) face, is 0.64 eV (23%) under the median of 4 laboratories' measurements, which span 1.1 eV. This stack's HSE06 barrier for electrons from the valence edge of 4H-SiC into amorphous SiO₂, at its (0001) face, is 0.72 eV (12%) under one laboratory's measurement. A 4×4 k-mesh moved r²SCAN's formation energies of seven defects by up to 0.03 eV (about 1%) in a stack on Si that is 12 Å wide, and a Si vacancy's by 0.18 eV (about 5%) in one of 11 Å. The search for forms had one round unless the method says two, and it can miss a lower one, above all in a glass. After one round, a harder search put some charge over 0.1 eV lower in r²SCAN in 18 of 70 random defects, by 0.55 eV on average (19% of those formation energies) and up to 1.3. After two, a third round did so in 8 of 50 others, by 0.47 eV on average (23% of those formation energies) and up to 1.0. A state with fewer than two unpaired electrons had our DFT code's light search for lower electronic states, and its standard one lowered none of 180 such states. In 139 defects, VASP's r²SCAN levels on the same structures differed by 0.02 eV on average (0.8% of the first layer's HSE06 gap). In 73 cases drawn at random, a wider search from another seed found a passivated form over 0.1 eV lower in r²SCAN for 21, by up to 3.44 eV (74% of its binding energy). In 69 cases, VASP's r²SCAN binding energy on the same structures differed by 0.03 eV on average (0.5%).", "notes": ["In HSE06's charge −2 the passivant isn't bonded to B283, as it is in the rest. A level between the two sorts moves the passivant, which may have a barrier.", "The lone interstitial: In HSE06's charge +1 it brings the new bonds Si87–H283 and C102–H283. In HSE06's charge −1 it brings the new bonds Si76–H283, Si81–H283, Si87–H283 and Si116–H283.", "Bare: In r²SCAN charge +1 has another spin than in HSE06.", "With the passivant: In HSE06's charge −1 the unpaired carrier is diffuse, with 64% of its spin near the defect and at most 11% on any atom, and the level 0/−1 lies near or past a band edge. So that may be a shallow state which this small cell confines, and whose depth it can't give.", "With the passivant: At a level outside the gap of 4H-SiC, one of the two charges would in time give its carrier to those bands. It stays at the defect here, since this thin cell's gap is wider or its own atoms hold it."], "conventions": "Edges, levels and orbitals count from each functional's own valence edge of 4H-SiC, where that layer comes nearest to the bare defect, though a lone interstitial inside that layer counts from the edge at its own place. A built-in field makes that edge vary with depth, which moves any energy that changes the charge. A binding energy is what it takes to remove the passivant, and a reaction energy is negative where passivation gives energy off. An energy at an edge or at mid-gap has the Fermi level there in 4H-SiC, and each defect in its lowest held charge. Atoms keep their numbers in the clean stack, added ones follow those, and z runs across the layers. Each near atom is at its periodic image nearest the defect, so a bond may cross the cell's edge. An IAO charge is an atom's charge in our DFT code's intrinsic atomic orbitals.", "band_edges_eV": {"HSE06": {"4H-SiC": {"valence": 0.0, "conduction": 3.13}, "amorphous SiO₂": {"valence": -2.12, "conduction": 5.35}}, "HISS": {"4H-SiC": {"valence": 0.0, "conduction": 3.67}, "amorphous SiO₂": {"valence": -2.5, "conduction": 6.04}}, "TASK": {"4H-SiC": {"valence": 0.0, "conduction": 2.96}, "amorphous SiO₂": {"valence": -1.96, "conduction": 6.54}}, "r²SCAN": {"4H-SiC": {"valence": 0.0, "conduction": 2.6}, "amorphous SiO₂": {"valence": -1.71, "conduction": 4.65}}, "G₀W₀ from HSE06, in the bulk crystal, on HSE06's scale, with no like correction to the defect's levels": {"known_error": "G₀W₀'s edges aren't shown to be better than the hybrids'. It has no vertex terms or vibrations, its gap of Si is 1.41 eV, or 26% over the 1.12 measured at room temperature, and a start from r²SCAN made seven crystals' gaps 6 to 15% narrower.", "4H-SiC": {"valence": -0.68, "conduction": 3.01}}}, "binding_energy_eV": {"against a free H atom": {"with both in charge 0": {"HSE06": 2.72, "HISS": 2.83, "r²SCAN": 2.61}, "with both in charge −1": {"HSE06": -0.07, "HISS": -0.25, "r²SCAN": 0.02}, "at the valence edge": {"HSE06": 2.72, "HISS": 2.66, "r²SCAN": 2.61}, "at mid-gap": {"HSE06": 1.78, "HISS": 1.84, "r²SCAN": 1.7}, "at the conduction edge": {"HSE06": 0.79, "HISS": 0.83, "r²SCAN": 0.75}}, "against interstitial H, as found at one place 7.0 Å into the 4H-SiC": {"at the valence edge, where HSE06 gives that the charge +1": {"HSE06": 1.04, "r²SCAN": 1.27}, "at mid-gap, where HSE06 gives that the charge +1": {"HSE06": 1.67, "r²SCAN": 1.66}, "at the conduction edge, where HSE06 gives that the charge −1": {"HSE06": -0.43, "r²SCAN": -0.41}}}, "reaction_energy_at_mid-gap_eV": {"exchanging atoms with H₂ molecules": {"HSE06": 0.48, "HISS": 0.42, "r²SCAN": 0.63}}, "effect on the gap of 4H-SiC": {"bare, it has a deep level in the gap; with the passivant, it has a deep level in the gap": ["HSE06", "HISS", "TASK", "r²SCAN"]}, "lowest_held_charges_as_the_Fermi_level_rises_through_that_gap": {"bare": {"HSE06": ["+1", "0", "−1"], "HISS": ["+1", "0", "−1"], "TASK": ["0", "−1"], "r²SCAN": ["0", "−1"]}, "passivated": {"HSE06": ["0", "−2"], "HISS": ["0", "−2"], "TASK": ["0", "−2"], "r²SCAN": ["0", "−2"]}}, "charge_transition_levels_eV": {"bare": {"+1/0": {"HSE06": 0.0, "HISS": 0.17, "TASK": -0.16, "r²SCAN": -0.16}, "0/−1": {"HSE06": 0.63, "HISS": 0.85, "TASK": 0.42, "r²SCAN": 0.39}}, "passivated": {"0/−1, which are never the lowest together in HSE06": {"HSE06": 3.42, "HISS": 3.93, "TASK": 3.32, "r²SCAN": 2.98}, "0/−2": {"HSE06": 2.85, "HISS": 3.26, "TASK": 2.6, "r²SCAN": 2.43}, "−1/−2, which are never the lowest together in HSE06": {"HSE06": 2.27, "HISS": 2.6, "TASK": 1.88, "r²SCAN": 1.88}}}, "agreement_of_the_functionals": {"spread_of_the_binding_energy_at_mid-gap": "0.14 eV, or 8% of HSE06's binding energy", "all_give_the_reaction_with_the_elements_one_sign": true}, "bare_at_mid-gap_in_HSE06": [{"charge": "−1", "net_spin_moment_mu_B": 0, "atoms": [{"atom": "B283", "bonds_angstrom": {"Si142": 1.918, "Si147": 1.92, "Si139": 1.923, "Si110": 1.957}, "bond_angles_degrees": [107.6, 108.8, 109.4, 109.6, 110.5, 110.9], "iao_charge": -1.16}], "new_bonds_angstrom": {"Si110–B283": 1.96, "Si139–B283": 1.92, "Si142–B283": 1.92, "Si147–B283": 1.92}, "largest_move_of_a_host_atom_angstrom": {"within 5 Å": 0.05, "beyond": 0.04}, "localised_orbitals": [{"eV": 0.1, "spin": "both", "filling": 1.0, "share_on_the_near_atoms": 0.67, "largest_shares": {"B283": 0.21, "Si110": 0.1, "C97": 0.05, "C102": 0.04}}, {"eV": 0.37, "spin": "both", "filling": 1.0, "share_on_the_near_atoms": 0.72, "largest_shares": {"B283": 0.22, "Si147": 0.08, "Si142": 0.07, "C129": 0.06}}, {"eV": 0.5, "spin": "both", "filling": 1.0, "share_on_the_near_atoms": 0.62, "largest_shares": {"B283": 0.18, "Si139": 0.06, "C126": 0.05, "C122": 0.05}}], "included_correction_for_periodic_images_eV": 0.09}], "passivated_in_HSE06": [{"charge": "0", "net_spin_moment_mu_B": 0, "atoms": [{"atom": "B283", "bonds_angstrom": {"H284": 1.191, "Si139": 1.958, "Si110": 1.988}, "bond_angles_degrees": [112.4, 120.0, 127.5], "iao_charge": -1.01}, {"atom": "H284", "bonds_angstrom": {"B283": 1.191, "Si142": 1.709, "Si147": 1.722}, "bond_angles_degrees": [86.6, 87.6, 173.2], "iao_charge": 0.12}], "new_bonds_angstrom": {"Si110–B283": 1.99, "Si139–B283": 1.96, "Si142–H284": 1.71, "Si147–H284": 1.72, "B283–H284": 1.19}, "largest_move_of_a_host_atom_angstrom": {"within 5 Å": 0.16, "beyond": 0.06}, "included_correction_for_periodic_images_eV": 0.0, "near_atoms_angstrom": {"B283": [-0.37, 0.35, -0.31], "H284": [0.37, -0.35, 0.31], "Si142": [1.48, 0.96, 0.3], "Si147": [-0.89, -1.52, 0.32], "Si110": [-0.34, 0.32, -2.3], "Si139": [-1.67, 1.63, 0.4], "C132": [0.47, -2.64, -0.36], "C126": [2.66, -0.37, -0.36], "C157": [1.4, 0.89, 2.22], "C162": [-0.82, -1.44, 2.24], "Si149": [2.19, -2.11, 0.25], "Si169": [0.92, -0.88, 2.78], "C129": [1.76, 2.59, -0.51], "C131": [-2.54, -1.9, -0.39], "C102": [-0.79, -1.4, -2.93], "C122": [-3.35, 1.11, -0.34], "C127": [-1.22, 3.31, -0.35], "C94": [-1.62, 1.57, -2.91], "C164": [2.19, -2.11, 2.14]}}, {"charge": "−1", "net_spin_moment_mu_B": 1, "atoms": [{"atom": "B283", "bonds_angstrom": {"H284": 1.359, "Si147": 1.946, "Si139": 1.952, "Si142": 1.98}, "bond_angles_degrees": [81.4, 82.3, 107.1, 108.4, 112.6, 161.3], "iao_charge": -1.07}, {"atom": "H284", "bonds_angstrom": {"B283": 1.359, "Si110": 1.726}, "bond_angles_degrees": [80.5], "iao_charge": 0.03}], "new_bonds_angstrom": {"Si110–H284": 1.73, "Si139–B283": 1.95, "Si142–B283": 1.98, "Si147–B283": 1.95, "B283–H284": 1.36}, "largest_move_of_a_host_atom_angstrom": {"within 5 Å": 0.1, "beyond": 0.06}, "hirshfeld_spins": {"Si110": 0.11, "H284": 0.1, "Si142": 0.09, "B283": 0.07}, "hyperfine_couplings_MHz": [{"atom": "H284", "isotope": "H-1", "isotropic": 306.8, "principal_values": [300.1, 301.6, 318.8]}, {"atom": "Si142", "isotope": "Si-29", "isotropic": -217.6, "principal_values": [-245.4, -205.0, -202.3]}, {"atom": "Si110", "isotope": "Si-29", "isotropic": -119.9, "principal_values": [-138.2, -112.4, -109.2]}, {"atom": "B283", "isotope": "B-11", "isotropic": 8.6, "principal_values": [5.8, 6.1, 13.9]}], "localised_orbitals": [{"eV": 2.88, "spin": "up", "filling": 1.0, "share_on_the_near_atoms": 0.65, "largest_shares": {"H284": 0.17, "B283": 0.09, "Si142": 0.09, "Si110": 0.08}}], "included_correction_for_periodic_images_eV": 0.08}, {"charge": "−2", "net_spin_moment_mu_B": 0, "atoms": [{"atom": "B283", "bonds_angstrom": {"Si142": 1.906, "Si147": 1.923, "Si139": 1.926, "Si110": 1.966}, "bond_angles_degrees": [107.0, 107.3, 109.9, 110.2, 110.5, 111.8], "iao_charge": -1.14}, {"atom": "H284", "bonds_angstrom": {"Si107": 1.72, "Si116": 1.762, "Si110": 1.825}, "bond_angles_degrees": [108.1, 108.8, 110.3], "iao_charge": -0.28}], "new_bonds_angstrom": {"Si107–H284": 1.72, "Si110–B283": 1.97, "Si110–H284": 1.83, "Si116–H284": 1.76, "Si139–B283": 1.93, "Si142–B283": 1.91, "Si147–B283": 1.92}, "largest_move_of_a_host_atom_angstrom": {"within 5 Å": 0.14, "beyond": 0.05}, "localised_orbitals": [{"eV": 0.73, "spin": "both", "filling": 1.0, "share_on_the_near_atoms": 0.66, "largest_shares": {"B283": 0.21, "Si147": 0.08, "C131": 0.06, "C129": 0.05}}, {"eV": 0.86, "spin": "both", "filling": 1.0, "share_on_the_near_atoms": 0.59, "largest_shares": {"B283": 0.16, "Si139": 0.07, "C122": 0.05, "C132": 0.05}}, {"eV": 1.46, "spin": "both", "filling": 1.0, "share_on_the_near_atoms": 0.71, "largest_shares": {"H284": 0.23, "B283": 0.1, "C91": 0.05, "Si110": 0.04}}], "included_correction_for_periodic_images_eV": 0.33}], "hydrogen's_vibrations_in_r²SCAN": {"charge": "0", "harmonic_modes_of_its_H_with_all_other_atoms_held_per_cm": [447, 1425, 2471], "their_zero_point_energy_eV": {"H": 0.269, "D": 0.19}}, "higher_forms_with_the_passivant": {"charge 0": {"r²SCAN": [{"eV_higher": 0.08, "net_spin_moment_mu_B": 0, "new_bonds_angstrom": {"Si110–H284": 1.72, "Si139–H284": 1.77, "Si142–B283": 1.95, "Si147–B283": 1.94, "B283–H284": 1.19}}]}, "charge −1": {"HSE06": [{"eV_higher": 0.13, "net_spin_moment_mu_B": 1, "new_bonds_angstrom": {"Si110–B283": 1.98, "Si139–B283": 1.94, "Si142–B283": 1.98, "Si142–H284": 1.72, "Si147–B283": 1.98, "Si147–H284": 1.72, "B283–H284": 1.45}}], "r²SCAN": [{"eV_higher": 0.06, "net_spin_moment_mu_B": 1, "new_bonds_angstrom": {"Si110–H284": 1.72, "Si139–B283": 1.99, "Si142–B283": 1.95, "Si147–B283": 1.95, "B283–H284": 1.37}}, {"eV_higher": 0.12, "net_spin_moment_mu_B": 1, "new_bonds_angstrom": {"Si110–B283": 1.98, "Si139–B283": 1.94, "Si142–B283": 1.98, "Si142–H284": 1.71, "Si147–B283": 1.98, "Si147–H284": 1.71, "B283–H284": 1.44}}, {"eV_higher": 0.15, "net_spin_moment_mu_B": 1, "new_bonds_angstrom": {"Si110–B283": 1.98, "Si139–B283": 1.99, "Si139–H284": 1.69, "Si142–B283": 1.93, "Si147–B283": 1.98, "Si147–H284": 1.72, "B283–H284": 1.48}}]}, "charge −2": {"r²SCAN": [{"eV_higher": 1.32, "net_spin_moment_mu_B": 0, "new_bonds_angstrom": {"Si110–H284": 1.71, "Si139–B283": 1.91, "Si142–B283": 1.9, "Si147–B283": 1.9, "B283–H284": 1.18}}]}}, "charges_tried_and_not_held_with_the_passivant": {"r²SCAN": {"+4": "a hole lay in the stack's own filled states, wholly or in part", "+3": "a hole lay in the stack's own filled states, wholly or in part", "+2": "a hole lay in the stack's own filled states, wholly or in part"}}, "run_times": ["r²SCAN relaxation in our DFT code, 19 runs (282 to 283 atoms): 48 to 201 s each on 16 vCPUs (AMD EPYC).", "search of the defect's forms with the learned potential PET-MAD, 6 runs (282 to 283 atoms): 202 to 900 s each on 16 vCPUs (AMD EPYC, Intel Xeon).", "r²SCAN single point with a search for lower states in our DFT code, 4 runs (282 to 283 atoms): 88 to 113 s each on 16 vCPUs (AMD EPYC).", "r²SCAN rough single points on the proposed forms in our DFT code, 18 runs (282 to 283 atoms): 55 to 223 s each on 16 vCPUs (AMD EPYC, AMD EPYC 9755, Intel Xeon, Intel Xeon 6975P-C).", "r²SCAN relaxation in our DFT code, 47 runs (282 to 283 atoms): 10 to 27 s each on one H100.", "relaxations with a learned potential, and not DFT, 18 runs (282 to 283 atoms): 6 to 22 s each on one shared H100.", "r²SCAN single point with a search for lower states in our DFT code, 6 runs (282 to 283 atoms): 11 to 23 s each on one H100.", "HSE06 relaxation in our DFT code, 6 runs (282 to 283 atoms): 197 to 437 s each on 16 vCPUs (AMD EPYC).", "HSE06 single point with a search for lower states in our DFT code, 4 runs (282 to 283 atoms): 28 to 41 s each on one H200.", "HSE06 relaxation in our DFT code, 10 runs (282 to 283 atoms): 15 to 36 s each on one H100.", "HSE06 single point with a search for lower states in our DFT code, 6 runs (282 to 283 atoms): 30 to 135 s each on one H100.", "HISS single point with a search for lower states in our DFT code, 6 runs (282 to 283 atoms): 44 to 169 s each on one H100.", "HISS single point with a search for lower states in our DFT code (282 atoms): 53 s on one H200.", "TASK single point with a search for lower states in our DFT code, 6 runs (282 to 283 atoms): 11 to 24 s each on one H100.", "TASK single point with a search for lower states in our DFT code (282 atoms): 84 s on 16 vCPUs (AMD EPYC).", "r²SCAN displacements of hydrogen in our DFT code (283 atoms): 191 s on 16 vCPUs (AMD EPYC 9755)."]}